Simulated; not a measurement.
{"formula": "NaPdZr2F11", "space_group": "C2/m", "property": "magnetic ground state among collinear orders", "method": {"name": "r²SCAN", "program": "dft", "known_error": "On insulators without a U in our tests, it told rightly whether a magnet has a net moment or is an antiferromagnet in 124 of 135, missed measured ordered moments by 0.4 μB on average, and gave an order to 9 of 22 that really have none. Its competing phases and elements may have used one too. Put on one zero, their energies agreed within 0.13 meV per atom in nine of ten, but about one magnetic run in fifty ended in another state."}, "notes": ["The moments are spins alone, and a site's is that within a sphere whose radius is about 0.4 of its atom's shortest bond.", "A label such as F3 counts that element's sites, in the structure's order."], "caution": "Some of these results are doubtful; see the notes after them.", "structure": {"cell": {"a": 9.29, "b": 6.86, "c": 7.857, "beta": 116.05}, "sites": [["Na", "2a", 0, 0, 0], ["Pd", "2c", 0, 0, 0.5], ["Zr", "4i", 0.4995, 0, 0.2308], ["F", "2d", 0, 0.5, 0.5], ["F", "4g", 0, 0.3316, 0], ["F", "4i", 0.2589, 0, 0.652], ["F", "4i", 0.265, 0, 0.1072], ["F", "8j", 0.0097, 0.2098, 0.2995]], "relaxed_in": "r²SCAN", "starting_structure": "a measured one from the Crystallography Open Database"}, "values": {"magnetic_order": "antiferromagnetic", "kind_of_order_is_decided_in_this_method": true, "net_moment_μB_per_formula_unit": 0.0, "site_moments_μB": {"Pd": [1.47, -1.47], "F3": [0.05, -0.05], "F5": [0.06, -0.06]}, "list_of_orders": [{"order": "the ground state's order (spins opposed in half of the Pd–Pd pairs at 5.77 Å and all at 7.86 Å)", "energy_meV_per_magnetic_atom": -3.6}, {"order": "spins opposed in half of the Pd–Pd pairs at 5.77 Å and none at 7.86 Å", "energy_meV_per_magnetic_atom": -3.6}, {"order": "spins opposed in all of the Pd–Pd pairs at 5.77 Å and all at 7.86 Å", "energy_meV_per_magnetic_atom": -0.1}, {"order": "spins opposed in all of the Pd–Pd pairs at 5.77 Å and none at 7.86 Å", "energy_meV_per_magnetic_atom": -0.1}, {"order": "parallel spins", "energy_meV_per_magnetic_atom": 0}]}, "ground_state": {"method": "r²SCAN", "program": "dft", "energy_above_hull_meV_per_atom": 12}, "notes_on_the_results": {"notes": ["By their coarse meshes of k-points, the list's energies can be several meV off.", "Spins are opposed in half of the Pd–Pd pairs at 5.77 Å and in all at 6.86 Å. The spins form alternating (1 1 −1) layers, 5.0 Å apart.", "This is the lowest state found from seven collinear starts. The list's distances and energies, per Pd, are from rougher runs with fewer k-points, on the structure relaxed from parallel spins. With the full k-points, and relaxed only where that promised a gain, this state lies 3.6 meV per Pd below parallel spins. Relaxing this order promised next to no gain, so its structure is the one to which the parallel start relaxed. The list leaves out further states, from 0.0 up.", "Without a U, the gap in r²SCAN of a compound with moments on an open d shell can be several times too narrow."]}}